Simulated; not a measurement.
{"material": "amorphous SiO₂/largely crystalline HfO₂ with an oxide layer of 75% Ga and 25% Ti", "family": "dipole layers between amorphous silica and largely crystalline hafnia", "design": {"dopant": "Ga", "codopant": "Ti", "share": 25}, "added_cations_1e14_per_cm2": {"Ga": 5.44, "Ti": 1.81}, "method": "Learned potentials made this structure. NEP89 quenched the two films, and PET-MAD relaxed them, and then, with every mass set to 25 u, melted the middle of the stack at 5000 K, held it at 3200 K for 4.5 ps, cooled it to 1400 K in 9 ps and then to 100 K, and relaxed it. r²SCAN at 500 eV (PAW, Γ point, dipole correction) then relaxed it for up to 12 steps, towards 0.12 eV/Å. Atoms tagged 0 stayed where the potentials put them, and those tagged 2 moved as one body. The undoped stacks' and crystalline oxides' values were calculated beforehand in the DFT code, with the same PAW files. A threshold shift is the vacuum step of a blank, which is the same stack with a layer of HfO₂, less this stack's.", "check_against_measurements": "This method missed its check: for six elements, differences between mean shifts were 0.32 V off, where 0.25 was allowed and predicting no change gives 0.44. That supports a large change's direction, and not its size. The other quantities are unchecked. No measured shift was compared for Ga. Measured with Ti alone, in other stacks: about +0.25 V for 1 nm of its oxide (Maeng et al., Applied Physics Letters 96, 082905, 2010).", "limits": "There is no silicon channel, gate metal or fixed charge, and the layer was put at the interface by hand. The potentials have no explicit long-range electrostatics. PET-MAD's energies favour large dipoles more than r²SCAN's do, so it probably exaggerates differences between layers. The slab's free faces can set its gap. The melt's height is fixed by an assumed volume for each oxide, which the added thickness mostly repeats.", "note": "This is one small glass. Its step scatters from glass to glass by 0.6 to 1.2 V, depending on the layer, so only the mean of many is a prediction. A state's shares are as the DFT code divides it among the atoms, and another division would give other shares.", "zero_of_the_shifts": "The blank only adds HfO₂ to HfO₂, which should shift nothing, yet its vacuum step lies 0.26 ± 0.05 V from that of the stack with no layer, for an unknown cause. So the zero of these shifts is unsure by about that much, and those from the blank were mostly more negative than the measured ones.", "threshold_shift_of_all_cells_V": {"mean": 0.077, "standard_error": 0.066, "cells": 128, "mean_from_the_stack_with_no_layer": 0.342}, "r2SCAN": {"vacuum_step_hafnia_less_silica_eV": -1.774, "slab_gap_eV": 2.827, "highest_filled_state_shares": {"O": 0.94, "Si": 0.0, "Hf": 0.04, "Ti": 0.0, "Ga": 0.02}, "lowest_empty_state_shares": {"O": 0.21, "Si": 0.01, "Hf": 0.03, "Ti": 0.75, "Ga": 0.0}, "threshold_shift_V": 0.386, "largest_force_left_eV_per_angstrom": 0.115, "dopants": {"Ga": {"effective_coordination_number": 4.16, "oxygen_bond_angstrom": 1.873, "share_of_its_oxygens_on_Si": 0.27, "share_of_its_oxygens_on_Hf": 0.59}, "Ti": {"effective_coordination_number": 3.8, "oxygen_bond_angstrom": 1.853, "share_of_its_oxygens_on_Si": 0.22, "share_of_its_oxygens_on_Hf": 0.44}}, "Si_O_Si_bridges": 43, "oxygens_on_one_Si": 10, "O_O_bonds": 0}, "structure_from_the_learned_potentials": {"cell_angstrom": [10.5, 10.5, 29.0], "elements": "O O O Si O O Si Si O O O O O O Si O O Si Si O O O Si O O Si Si Si Si O O O Si Si O O O O O O O O O Si O Si O O O O O O Si Si Si O Si O Si O Si O O Si O Si Si O O O O O O O Hf O O O Hf O O O Hf O O O O Hf Hf Hf O Hf Hf Hf O Hf Hf O Hf O Hf Hf O O O Hf Hf O O O O O Hf O O O Hf O O O Hf Hf O Hf O Hf Hf O O O O O O O O O Hf O O O O O O O Ti Ga O O O Ga O O Ga Ti Ga O O O O O Ga O O O Ga", "tags": "001010111011001110000110000011110101011110001100110011000111111100001100212122211211121222112121112111212212211112122212222121111112221122221212111111111111111111111", "positions_angstrom": [[1.993, 1.491, 9.037], [4.124, 2.274, 7.64], [6.674, 6.579, 17.908], [9.264, 4.665, 6.116], [5.511, 9.839, 10.792], [5.684, 2.677, 5.609], [4.715, 9.113, 9.549], [4.072, 4.353, 11.121], [3.229, 9.056, 10.227], [8.797, 4.752, 7.67], [7.328, 9.181, 12.497], [0.867, 5.757, 9.851], [2.145, 7.383, 8.1], [10.11, 0.345, 8.792], [6.249, 6.292, 10.043], [8.618, 2.009, 15.382], [3.701, 3.509, 9.8], [0.971, 0.713, 8.029], [4.201, 2.12, 6.034], [4.209, 0.537, 5.672], [8.827, 8.846, 6.125], [9.446, 2.019, 12.224], [8.685, 10.319, 9.376], [0.707, 1.694, 6.747], [6.186, 9.282, 6.105], [2.077, 8.446, 6.867], [9.853, 7.606, 6.435], [4.667, 9.713, 6.493], [5.837, 2.516, 12.789], [6.118, 6.075, 14.237], [6.958, 2.853, 11.705], [6.8, 5.062, 9.091], [0.854, 7.152, 9.065], [8.342, 2.286, 11.101], [7.365, 2.613, 7.739], [5.217, 5.472, 10.989], [4.688, 10.034, 8.081], [1.698, 8.197, 12.369], [0.514, 5.717, 12.467], [0.785, 8.436, 10.045], [6.881, 1.385, 19.863], [10.065, 7.369, 8.061], [2.804, 2.816, 5.461], [7.881, 3.848, 8.657], [8.006, 0.921, 10.319], [5.845, 9.838, 12.396], [1.689, 9.894, 7.472], [1.978, 3.761, 7.738], [1.049, 3.389, 11.027], [7.412, 6.921, 10.999], [3.549, 8.567, 6.192], [7.71, 10.076, 8.129], [1.815, 9.182, 11.059], [1.246, 4.96, 11.232], [2.926, 2.761, 8.607], [8.186, 3.61, 5.442], [1.425, 3.113, 6.353], [5.432, 7.602, 9.361], [7.697, 1.457, 16.544], [8.755, 8.989, 10.26], [8.256, 8.203, 11.574], [7.132, 2.55, 17.667], [4.448, 3.275, 12.306], [0.478, 7.278, 12.983], [9.304, 6.249, 5.699], [7.235, 2.443, 6.117], [7.643, 9.903, 6.518], [7.726, 0.898, 5.826], [8.715, 3.36, 9.934], [2.812, 5.217, 11.599], [0.268, 4.088, 5.782], [0.856, 7.983, 5.884], [8.304, 4.816, 23.505], [9.418, 8.505, 19.819], [1.76, 3.063, 23.129], [1.689, 1.418, 19.259], [8.301, 1.316, 23.501], [0.288, 10.064, 21.744], [9.674, 8.313, 22.03], [3.398, 3.401, 15.213], [3.906, 10.448, 17.637], [0.286, 3.065, 21.742], [5.491, 8.176, 18.259], [1.006, 1.829, 16.355], [9.401, 4.877, 19.846], [3.011, 10.071, 21.546], [1.697, 8.118, 19.711], [1.76, 10.064, 23.131], [1.76, 6.562, 23.125], [7.011, 6.564, 23.133], [4.339, 3.048, 18.091], [2.866, 3.054, 19.48], [4.426, 8.316, 22.027], [2.662, 9.996, 19.369], [3.054, 8.316, 23.497], [7.961, 10.085, 19.506], [8.065, 6.547, 19.434], [8.736, 4.709, 16.351], [7.007, 3.063, 23.13], [9.48, 6.811, 17.986], [8.273, 3.035, 19.445], [9.932, 3.401, 14.736], [0.611, 1.315, 23.557], [4.148, 6.505, 18.013], [3.054, 4.813, 23.495], [9.674, 1.314, 22.03], [0.123, 1.163, 17.934], [5.863, 8.318, 23.558], [5.536, 3.063, 21.739], [5.73, 4.592, 16.269], [9.438, 1.188, 19.869], [0.808, 4.661, 15.804], [5.478, 1.33, 18.425], [3.013, 6.566, 21.541], [4.166, 8.513, 19.768], [5.539, 6.566, 21.743], [4.422, 1.313, 22.03], [0.613, 4.817, 23.555], [9.834, 3.059, 18.11], [8.262, 10.064, 21.546], [7.009, 10.064, 23.129], [9.672, 4.814, 22.03], [8.304, 8.314, 23.503], [5.425, 4.894, 18.201], [0.613, 8.311, 23.556], [2.666, 6.378, 19.319], [10.347, 4.991, 17.59], [6.363, 10.0, 18.217], [1.64, 4.596, 18.983], [4.111, 1.217, 19.933], [6.92, 4.634, 19.498], [8.261, 6.564, 21.547], [0.289, 6.563, 21.736], [5.862, 4.814, 23.554], [8.717, 4.484, 13.769], [1.031, 2.418, 13.731], [4.425, 4.814, 22.025], [5.86, 1.313, 23.556], [3.007, 3.06, 21.542], [3.053, 1.316, 23.505], [4.082, 4.825, 19.926], [8.258, 3.068, 21.545], [0.951, 9.78, 18.028], [5.54, 10.065, 21.737], [4.675, 4.5, 14.803], [0.766, 1.832, 11.947], [6.168, 0.908, 16.114], [4.936, 8.996, 13.491], [8.652, 0.414, 17.461], [7.436, 4.97, 14.992], [3.342, 0.512, 14.942], [1.453, 6.696, 17.462], [2.253, 1.988, 15.039], [4.635, 10.316, 15.865], [4.985, 7.472, 14.541], [6.097, 3.324, 14.174], [6.923, 8.232, 19.779], [5.724, 0.894, 12.936], [0.675, 7.292, 14.585], [5.061, 8.502, 16.133], [1.791, 6.288, 15.588], [9.513, 7.819, 12.512], [3.555, 6.212, 14.912], [1.425, 0.19, 11.493], [0.268, 8.106, 18.475]]}, "structure_after_r2SCAN": {"cell_angstrom": [10.5, 10.5, 29.0], "elements": "O O O Si O O Si Si O O O O O O Si O O Si Si O O O Si O O Si Si Si Si O O O Si Si O O O O O O O O O Si O Si O O O O O O Si Si Si O Si O Si O Si O O Si O Si Si O O O O O O O Hf O O O Hf O O O Hf O O O O Hf Hf Hf O Hf Hf Hf O Hf Hf O Hf O Hf Hf O O O Hf Hf O O O O O Hf O O O Hf O O O Hf Hf O Hf O Hf Hf O O O O O O O O O Hf O O O O O O O Ti Ga O O O Ga O O Ga Ti Ga O O O O O Ga O O O Ga", "tags": "001010111011001110000110000011110101011110001100110011000111111100001100212122211211121222112121112111212212211112122212222121111112221122221212111111111111111111111", "positions_angstrom": [[1.993, 1.491, 9.037], [4.124, 2.274, 7.64], [6.457, 6.288, 17.606], [9.264, 4.665, 6.116], [5.551, 9.758, 10.703], [5.684, 2.677, 5.609], [4.7, 9.068, 9.495], [4.043, 4.36, 11.104], [3.24, 9.01, 10.233], [8.797, 4.752, 7.67], [7.302, 9.155, 12.472], [0.871, 5.738, 9.8], [2.145, 7.383, 8.1], [10.11, 0.345, 8.792], [6.21, 6.28, 9.989], [8.479, 1.697, 15.043], [3.713, 3.452, 9.826], [0.971, 0.713, 8.029], [4.201, 2.12, 6.034], [4.209, 0.537, 5.672], [8.827, 8.846, 6.125], [9.422, 2.088, 12.233], [8.692, 10.305, 9.366], [0.707, 1.694, 6.747], [6.186, 9.282, 6.105], [2.077, 8.446, 6.867], [9.853, 7.606, 6.435], [4.667, 9.713, 6.493], [5.811, 2.416, 12.698], [5.952, 5.838, 13.905], [6.873, 2.797, 11.578], [6.783, 5.034, 9.084], [0.854, 7.152, 9.065], [8.32, 2.303, 11.074], [7.365, 2.613, 7.739], [5.146, 5.498, 10.932], [4.688, 10.034, 8.081], [1.676, 8.129, 12.341], [0.439, 5.664, 12.387], [0.769, 8.424, 10.038], [6.664, 1.066, 19.511], [10.065, 7.369, 8.061], [2.804, 2.816, 5.461], [7.881, 3.848, 8.657], [8.064, 0.904, 10.342], [5.805, 9.756, 12.308], [1.689, 9.894, 7.472], [1.978, 3.761, 7.738], [0.984, 3.356, 10.904], [7.351, 6.922, 10.957], [3.549, 8.567, 6.192], [7.71, 10.076, 8.129], [1.818, 9.13, 11.047], [1.192, 4.916, 11.168], [2.926, 2.761, 8.607], [8.186, 3.61, 5.442], [1.425, 3.113, 6.353], [5.395, 7.56, 9.269], [7.518, 1.139, 16.179], [8.742, 8.964, 10.228], [8.218, 8.181, 11.528], [6.924, 2.21, 17.304], [4.449, 3.323, 12.341], [0.421, 7.222, 12.913], [9.304, 6.249, 5.699], [7.235, 2.443, 6.117], [7.643, 9.903, 6.518], [7.726, 0.898, 5.826], [8.729, 3.37, 9.928], [2.748, 5.148, 11.596], [0.268, 4.088, 5.782], [0.856, 7.983, 5.884], [8.066, 4.499, 23.156], [9.207, 8.188, 19.47], [1.522, 2.746, 22.78], [1.472, 1.09, 18.948], [8.064, 1.0, 23.151], [0.051, 9.748, 21.394], [9.437, 7.997, 21.681], [3.303, 3.138, 15.001], [3.729, 10.101, 17.295], [0.049, 2.749, 21.392], [5.27, 7.877, 17.953], [0.878, 1.574, 16.126], [9.181, 4.565, 19.507], [2.774, 9.754, 21.196], [1.472, 7.814, 19.389], [1.523, 9.747, 22.782], [1.523, 6.246, 22.775], [6.774, 6.247, 22.783], [4.148, 2.736, 17.754], [2.655, 2.729, 19.126], [4.189, 7.999, 21.678], [2.449, 9.682, 19.019], [2.817, 7.999, 23.148], [7.748, 9.769, 19.152], [7.856, 6.242, 19.084], [8.523, 4.383, 16.071], [6.77, 2.746, 22.78], [9.286, 6.496, 17.65], [8.048, 2.722, 19.09], [9.734, 3.131, 14.341], [0.374, 0.998, 23.208], [3.929, 6.201, 17.705], [2.817, 4.496, 23.146], [9.437, 0.997, 21.68], [-0.089, 0.85, 17.618], [5.626, 8.001, 23.208], [5.299, 2.746, 21.39], [5.517, 4.445, 15.97], [9.22, 0.872, 19.531], [0.618, 4.393, 15.47], [5.268, 1.004, 18.069], [2.776, 6.249, 21.192], [3.94, 8.2, 19.451], [5.301, 6.249, 21.394], [4.184, 0.996, 21.68], [0.376, 4.5, 23.206], [9.628, 2.74, 17.796], [8.025, 9.748, 21.197], [6.772, 9.747, 22.78], [9.435, 4.498, 21.681], [8.067, 7.997, 23.154], [5.204, 4.597, 17.889], [0.376, 7.995, 23.206], [2.444, 6.062, 18.998], [10.138, 4.668, 17.252], [6.176, 9.681, 17.861], [1.433, 4.264, 18.648], [3.899, 0.896, 19.58], [6.713, 4.313, 19.154], [8.024, 6.247, 21.198], [0.051, 6.247, 21.386], [5.625, 4.497, 23.205], [8.572, 4.359, 13.484], [1.024, 2.3, 13.539], [4.188, 4.497, 21.676], [5.623, 0.997, 23.206], [2.77, 2.743, 21.193], [2.816, 0.999, 23.156], [3.854, 4.499, 19.593], [8.021, 2.751, 21.196], [0.746, 9.465, 17.68], [5.303, 9.748, 21.387], [4.486, 4.283, 14.491], [0.763, 1.784, 11.797], [6.005, 0.549, 15.74], [4.882, 8.895, 13.381], [8.459, 0.1, 17.114], [7.245, 4.697, 14.715], [3.156, 0.239, 14.65], [1.27, 6.376, 17.187], [2.139, 1.743, 14.859], [4.473, 9.975, 15.489], [4.821, 7.204, 14.255], [6.117, 3.11, 14.11], [6.708, 7.929, 19.464], [5.613, 0.815, 12.788], [0.585, 7.203, 14.508], [4.836, 8.153, 15.856], [1.633, 5.993, 15.336], [9.475, 7.789, 12.449], [3.372, 5.941, 14.585], [1.405, 0.135, 11.441], [0.067, 7.794, 18.122]]}, "run_times": ["melt and quench of 2 cells with the learned potential PET-MAD, 64 runs (165 atoms): 2,139 to 5,651 s each on 4 vCPUs (AMD EPYC, Intel Xeon).", "r²SCAN relaxation, 128 runs (165 atoms): 107 to 778 s each on 16 vCPUs (AMD EPYC, Intel Xeon).", "HSE06 single point, 4 runs (165 atoms): 545 to 797 s each on 16 vCPUs (AMD EPYC)."]}